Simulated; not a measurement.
{"series": "Permittivity and gap: rutile TiO₂ with n times 1 Hf for Ti, with its cations in a quasi-random order, stress-free", "what_changes": "the share", "about": "These values are gathered from the members' own records, and the series may have further members that aren't given here. A pair of members is compared in the methods that have both. The methods disagree on it if two put it in opposite orders, each by more than any stated margin, and it's otherwise too close to tell if one is within that margin. Signs are counted likewise. A percentage is null where the mean size is within the margin. Agreement between methods doesn't show that they're right.", "quantities": [{"quantity": "1000 over the mean static permittivity", "methods_and_checks": [{"for": ["n = 0"], "about": "DFT in VASP at 0 K, in small ordered cells, from structures that the learned potential PET-MAD proposed. Each functional has its own relaxations. A ferroelectric cell's permittivity is that of one frozen domain. So a dopant or strain that makes it more polar can lower it here, and yet raise it at room temperature, by bringing the Curie point nearer. No such permittivity has a check against measurements. Of the checks against measurements that bear on such cells, r²SCAN+rVV10 passed 1 and missed 2, as the members' records say. Undoped rutile TiO₂ is much too soft here. Its permittivity in r²SCAN+rVV10 is about 270 along a and 440 along c, against a measured 90 and 167 at room temperature, and 115 and 251 at 4 K (Samara and Peercy). So it probably turns polar too readily with strain or dopants. In PBEsol even the stress-free crystal distorts, by its vibration at (½, ½, ¼), which the real one doesn't."}, {"for": ["n = 1 in 16 formula units, Ti₁₅HfO₃₂", "n = 1 in 8 formula units, Ti₇HfO₁₆", "n = 2 in 8 formula units, Ti₆Hf₂O₁₆", "n = 3 in 8 formula units, Ti₅Hf₃O₁₆", "n = 4 in 8 formula units, Ti₄Hf₄O₁₆", "n = 5 in 8 formula units, Ti₃Hf₅O₁₆", "n = 6 in 8 formula units, Ti₂Hf₆O₁₆"], "about": "DFT in VASP at 0 K, in small ordered cells, from structures that the learned potential PET-MAD proposed. Each functional has its own relaxations. A ferroelectric cell's permittivity is that of one frozen domain. So a dopant or strain that makes it more polar can lower it here, and yet raise it at room temperature, by bringing the Curie point nearer. No such permittivity has a check against measurements. Of the checks against measurements that bear on such cells, r²SCAN+rVV10 passed 1 and missed 3, as the members' records say. It missed the check of changes with doping and alloying. A doped cell is one arrangement in one shape of cell, either of which can decide the sign of a change. Undoped rutile TiO₂ is much too soft here. Its permittivity in r²SCAN+rVV10 is about 270 along a and 440 along c, against a measured 90 and 167 at room temperature, and 115 and 251 at 4 K (Samara and Peercy). So it probably turns polar too readily with strain or dopants. In PBEsol even the stress-free crystal distorts, by its vibration at (½, ½, ¼), which the real one doesn't."}], "members": [{"member": "n = 0", "note": "Its own record lists a doubt.", "LDA": 4.1}, {"member": "n = 1 in 16 formula units, Ti₁₅HfO₃₂", "note": "By formal charges, its ions' shifts give a polarisation in µC/cm² of 0 in r²SCAN+rVV10, 8.3 in PBEsol and 0 in the LDA. Its own record lists a doubt.", "LDA": 2.8}, {"member": "n = 1 in 8 formula units, Ti₇HfO₁₆", "LDA": 5.3}, {"member": "n = 2 in 8 formula units, Ti₆Hf₂O₁₆", "note": "As the cell repeats, its added Hf atoms form endless rows of sites under 4.7 Å apart. By formal charges, its ions' shifts give a polarisation in µC/cm² of 10.3 in r²SCAN+rVV10, 12.3 in PBEsol and 6.6 in the LDA. Its own record lists a doubt.", "LDA": 6.4}, {"member": "n = 3 in 8 formula units, Ti₅Hf₃O₁₆", "note": "As the cell repeats, its added Hf atoms form endless rows of sites under 4.7 Å apart. By formal charges, its ions' shifts give a polarisation in µC/cm² of 13.6 in r²SCAN+rVV10, 15.2 in PBEsol and 12.1 in the LDA. Its own record lists a doubt.", "LDA": 15.5}, {"member": "n = 4 in 8 formula units, Ti₄Hf₄O₁₆", "note": "As the cell repeats, its added Hf atoms form an endless network of sites under 4.7 Å apart. By formal charges, its ions' shifts give a polarisation in µC/cm² of 8.7 in r²SCAN+rVV10, 9.5 in PBEsol and 8.2 in the LDA. Its own record lists a doubt.", "LDA": 15.2}, {"member": "n = 5 in 8 formula units, Ti₃Hf₅O₁₆", "note": "As the cell repeats, its remaining Ti atoms form endless rows of sites under 4.7 Å apart. By formal charges, its ions' shifts give a polarisation in µC/cm² of 9.5 in r²SCAN+rVV10, 10.4 in PBEsol and 8.9 in the LDA. Its own record lists a doubt.", "LDA": 23.0}, {"member": "n = 6 in 8 formula units, Ti₂Hf₆O₁₆", "note": "As the cell repeats, its remaining Ti atoms form endless rows of sites under 4.7 Å apart. By formal charges, its ions' shifts give a polarisation in µC/cm² of 6.8 in r²SCAN+rVV10, 7.7 in PBEsol and 5.9 in the LDA. Its own record lists a doubt.", "LDA": 25.3}]}, {"quantity": "the permittivity between fields of ±1 MV/cm along the most polarisable axis", "methods_and_checks": [{"for": ["n = 0"], "about": "DFT in VASP at 0 K, in small ordered cells, from structures that the learned potential PET-MAD proposed. Each functional has its own relaxations. Of the checks against measurements that bear on such cells, r²SCAN+rVV10 passed none and missed 1, as the members' records say."}, {"for": ["n = 1 in 16 formula units, Ti₁₅HfO₃₂", "n = 1 in 8 formula units, Ti₇HfO₁₆", "n = 2 in 8 formula units, Ti₆Hf₂O₁₆", "n = 3 in 8 formula units, Ti₅Hf₃O₁₆", "n = 4 in 8 formula units, Ti₄Hf₄O₁₆", "n = 5 in 8 formula units, Ti₃Hf₅O₁₆", "n = 6 in 8 formula units, Ti₂Hf₆O₁₆"], "about": "DFT in VASP at 0 K, in small ordered cells, from structures that the learned potential PET-MAD proposed. Each functional has its own relaxations. Of the checks against measurements that bear on such cells, r²SCAN+rVV10 passed none and missed 1, as the members' records say. A doped cell is one arrangement in one shape of cell, either of which can decide the sign of a change."}], "members": [{"member": "n = 0", "note": "Its own record lists a doubt.", "LDA": 272.0}, {"member": "n = 1 in 16 formula units, Ti₁₅HfO₃₂", "note": "Its own record lists a doubt.", "LDA": 189.0}, {"member": "n = 1 in 8 formula units, Ti₇HfO₁₆", "LDA": 202.0}, {"member": "n = 2 in 8 formula units, Ti₆Hf₂O₁₆", "note": "As the cell repeats, its added Hf atoms form endless rows of sites under 4.7 Å apart. Its own record lists a doubt.", "LDA": 105.0}, {"member": "n = 3 in 8 formula units, Ti₅Hf₃O₁₆", "note": "As the cell repeats, its added Hf atoms form endless rows of sites under 4.7 Å apart. Its own record lists a doubt.", "LDA": 77.1}, {"member": "n = 4 in 8 formula units, Ti₄Hf₄O₁₆", "note": "As the cell repeats, its added Hf atoms form an endless network of sites under 4.7 Å apart. Its own record lists a doubt.", "LDA": 93.2}, {"member": "n = 5 in 8 formula units, Ti₃Hf₅O₁₆", "note": "As the cell repeats, its remaining Ti atoms form endless rows of sites under 4.7 Å apart. Its own record lists a doubt.", "LDA": 48.9}, {"member": "n = 6 in 8 formula units, Ti₂Hf₆O₁₆", "note": "As the cell repeats, its remaining Ti atoms form endless rows of sites under 4.7 Å apart. Its own record lists a doubt.", "LDA": 37.5}], "agreement": {"margin": 8.2, "all methods": {"on_each_member's_sign": {"agree": 8, "disagree": 0}, "on_each_pair's_order": {"agree": 26, "disagree": 2}}}}, {"quantity": "the gap, in eV", "methods_and_checks": [{"for": ["n = 0"], "about": "DFT in VASP at 0 K, in small ordered cells, from structures that the learned potential PET-MAD proposed. Each functional has its own relaxations, but for the hybrids and any G₀W₀, which are on the r²SCAN+rVV10 structures. Of the checks against measurements that bear on such cells, HSE06 passed 1 and missed none, as the members' records say."}, {"for": ["n = 1 in 16 formula units, Ti₁₅HfO₃₂", "n = 1 in 8 formula units, Ti₇HfO₁₆", "n = 2 in 8 formula units, Ti₆Hf₂O₁₆", "n = 3 in 8 formula units, Ti₅Hf₃O₁₆", "n = 4 in 8 formula units, Ti₄Hf₄O₁₆", "n = 5 in 8 formula units, Ti₃Hf₅O₁₆", "n = 6 in 8 formula units, Ti₂Hf₆O₁₆"], "about": "DFT in VASP at 0 K, in small ordered cells, from structures that the learned potential PET-MAD proposed. Each functional has its own relaxations, but for the hybrids and any G₀W₀, which are on the r²SCAN+rVV10 structures. Of the checks against measurements that bear on such cells, HSE06 passed 1 and missed none, as the members' records say. A doped cell is one arrangement in one shape of cell, either of which can decide the sign of a change."}], "members": [{"member": "n = 0", "note": "Its own record lists a doubt.", "LDA": 1.84, "HSE06": 3.4, "dielectric-dependent hybrid": 3.0, "G₀W₀": 3.56}, {"member": "n = 1 in 16 formula units, Ti₁₅HfO₃₂", "note": "Its own record lists a doubt.", "LDA": 1.87, "HSE06": 3.42, "dielectric-dependent hybrid": 3.06}, {"member": "n = 1 in 8 formula units, Ti₇HfO₁₆", "LDA": 1.94, "HSE06": 3.54, "dielectric-dependent hybrid": 3.23}, {"member": "n = 2 in 8 formula units, Ti₆Hf₂O₁₆", "note": "As the cell repeats, its added Hf atoms form endless rows of sites under 4.7 Å apart. Its own record lists a doubt.", "LDA": 2.1, "HSE06": 3.73, "dielectric-dependent hybrid": 3.51}, {"member": "n = 3 in 8 formula units, Ti₅Hf₃O₁₆", "note": "As the cell repeats, its added Hf atoms form endless rows of sites under 4.7 Å apart. Its own record lists a doubt.", "LDA": 2.31, "HSE06": 3.92, "dielectric-dependent hybrid": 3.8}, {"member": "n = 4 in 8 formula units, Ti₄Hf₄O₁₆", "note": "As the cell repeats, its added Hf atoms form an endless network of sites under 4.7 Å apart. Its own record lists a doubt.", "LDA": 2.37, "HSE06": 3.99, "dielectric-dependent hybrid": 3.94}, {"member": "n = 5 in 8 formula units, Ti₃Hf₅O₁₆", "note": "As the cell repeats, its remaining Ti atoms form endless rows of sites under 4.7 Å apart. Its own record lists a doubt.", "LDA": 2.59, "HSE06": 4.24, "dielectric-dependent hybrid": 4.3}, {"member": "n = 6 in 8 formula units, Ti₂Hf₆O₁₆", "note": "As the cell repeats, its remaining Ti atoms form endless rows of sites under 4.7 Å apart. Its own record lists a doubt.", "LDA": 2.67, "HSE06": 4.33, "dielectric-dependent hybrid": 4.48}], "agreement": {"margin": 0.02, "all methods": {"on_each_member's_sign": {"agree": 8, "disagree": 0}, "on_each_pair's_order": {"agree": 27, "disagree": 0, "too_close_to_tell": 1}}}}]}